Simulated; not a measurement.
{"formula": "Ba2CuPtO6", "space_group": "P-3m1", "property": "plasma frequency and Fermi velocity", "method": {"name": "r²SCAN+U (U = 3 eV on Cu)", "program": "The DFT code and BoltzTraP2 26.3.1", "known_error": "In our tests on 28 metals, its plasma frequencies missed the measured ones by 13% in the median and were mostly too high, most of all in the magnets Fe and FeSn, at 1.7 and 2.6 times the measured."}, "notes": ["BoltzTraP2 interpolated the bands from 468 irreducible k-points. The sums over the Fermi surface are at 300 K, without spin–orbit coupling. The plasma frequency is Drude's, unscreened. All electrons are taken to have one mean free path λ, which isn't calculated. Correlations that make electrons heavier are left out.", "These figures depend on the U, and this method can leave a real Mott insulator metallic.", "These are the figures of the magnetic order that is given, and can change much with that order.", "The remaining notes are on the crystal's structure and ground state.", "r²SCAN+U can choose the wrong magnetic order, or give one to a crystal that really has none."], "caution": "The crystal's structure or ground state is in some doubt; see the notes after the results.", "structure": {"cell": {"a": 5.705, "c": 5.098}, "sites": [["Ba", "2d", "1/3", "2/3", 0.2388], ["Cu", "1a", 0, 0, 0], ["Pt", "1b", 0, 0, 0.5], ["O", "6i", 0.1548, 0.8452, 0.7492]], "relaxed_in": "r²SCAN+U (U = 3 eV on Cu)", "starting_structure": "a calculated one from the Alexandria database"}, "values": {"plasma_frequency_eV": 1.53, "rms_fermi_velocity_1e5_m_per_s": 1.68, "resistivity_times_mean_free_path_1e-16_ohm_m2": 36.7, "lowest_plasma_frequency_eV": 0.87, "highest_plasma_frequency_eV": 2.35, "resistivity_times_mean_free_path_along_best_axis_1e-16_ohm_m2": 16.8, "resistivity_times_mean_free_path_along_worst_axis_1e-16_ohm_m2": 90.5, "spin_polarisation_of_current_percent": 30}, "ground_state": {"method": "r²SCAN+U", "program": "dft", "energy_above_hull_meV_per_atom": 63, "magnetic_order": "ferromagnetic", "kind_of_order_is_decided_in_this_method": false}, "notes_on_the_results": {"notes": ["The plasma frequency is 0.87 eV in the ab plane and 2.35 along c, with a root mean square of 1.53.", "The resistivity times λ is 90.5 × 10⁻¹⁶ Ω m² in the ab plane and 16.8 along c, with a harmonic mean of 36.7.", "The mean plasma frequency is 1.23 eV for the majority spin and 0.91 eV for the minority spin, which add in squares. In these sums the two spins have 0.33 and 0.13 states per eV and atom, with root-mean-square velocities of 1.60 and 1.87 × 10⁵ m/s. With one relaxation time, the current's spin polarisation is 30%, in favour of the majority spin.", "The remaining notes are on the crystal's structure and ground state.", "The magnetic order is undecided, since the lowest states are too close to rank with confidence.", "The crystal comes out as a metal with its U, which suits insulators: a U favours moments, and an order of charges or orbitals that would open a gap can be missed.", "Spin–orbit coupling takes the ground state's density of states at the Fermi level from 0.44 to 0.17 per eV per atom."]}, "run_times": {"this_property": ["r²SCAN+U single point with band energies, 5 runs (10 atoms, 10×10×10 k-mesh, spin-polarised): from 16 s (bands at 70 k-points) to 38 s (bands at 320 k-points) on 16 vCPUs, summing to 2.2 min.", "BoltzTraP2, band interpolation and Boltzmann transport, 3 runs (10 atoms, 6 bands): from 4 s (468 irreducible k-points) to 5 s (162 irreducible k-points) on 4 vCPUs (AMD EPYC), summing to 14 s.", "Together these used 36 vCPU-minutes."]}}